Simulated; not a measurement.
{"formula": "HoAu2Si2", "space_group": "I4/mmm", "property": "Mössbauer parameters", "of": {"nucleus": "197Au"}, "method": {"name": "r²SCAN", "program": "our DFT code", "known_error": "Those of linear gold(I) were 11 to 38% too small, and those of square-planar gold(III) up to 1.9 mm/s off, most of all where the measured one is near zero."}, "notes": ["Spin–orbit coupling is left out, which can move the gradients at and beside Au. In our tests it moved some heavy elements' by next to nothing, and Bi's in Bi₂Se₃ by over half.", "The remaining notes are on the crystal's structure and ground state.", "Ho is calculated as trivalent, with its 4f electrons held in the core, so their moment and levels are left out. Its PAW file is pslibrary's, regenerated with an added f projector that was set by agreement with VASP.", "The ground state's values with spin–orbit coupling are our DFT code's without it, plus the changes that VASP finds in r²SCAN, since our DFT code can't add it with our PAW files that hold 4f electrons in the core."], "values": {"sites": {"Au": {"isomer_shift_mm_per_s": null, "quadrupole_splitting_mm_per_s": -1.29, "Vzz_1e21_V_per_m2": -12.1, "asymmetry": 0, "Vzz_axis": "along c"}}}, "structure": {"cell": {"a": 4.233, "c": 10.156}, "sites": [["Ho", "2a", 0, 0, 0], ["Au", "4d", 0, 0.5, 0.25], ["Si", "4e", 0, 0, 0.3878]], "relaxed_in": "r²SCAN", "starting_structure": "a calculated one from the Materials Project"}, "ground_state": {"method": "r²SCAN", "program": "our DFT code", "energy_above_hull_meV_per_atom": 14, "magnetic_order_without_4f_moments": "none"}, "notes_on_the_results": {"notes": ["The parameters are for atoms at rest. Velocities are for the γ ray of 77.3 keV. The splitting has the sign of eQVzz, for the ground level's tabulated quadrupole moment Q of +547 mb (Stone, IAEA, INDC(NDS)-0833, 2021).", "At Au the isomer shift comes out as +2.09 mm/s.", "By Löwdin's projections in our DFT code, Au's d orbitals hold 9.58 electrons, and dxy + dx²−y² − (dxz + dyz)/2 − dz² is +0.03, with z along the axis of Vzz. These counts move charge from anions to cations, so they compare only between sites with like neighbours, and to about 0.03 electron. A positive imbalance makes Vzz more positive, but uneven p orbitals, which aren't counted, often outweigh it.", "The isomer shift is against a source in Pt, from the density at the nucleus by a straight line that is fitted to the measured shifts of 12 sites. It misses those by nearly a fifth of their range, so the shift isn't given as a value. Any hyperfine field from the 4f moments of Ho is left out."]}, "run_times": {"this_property": ["Our DFT code, r²SCAN single point with electric field gradients (5 atoms, 4,608 k-points): 64 s on 4 vCPUs (Intel Xeon).", "Our DFT code, r²SCAN single point with electric field gradients on a coarser k-mesh as a check (5 atoms, 2,025 k-points): 25 s on 4 vCPUs (Intel Xeon).", "Our DFT code, r²SCAN single point (5 atoms, 972 k-points): 16 s on 4 vCPUs (Intel Xeon).", "Together these used 7.0 vCPU-minutes."]}}